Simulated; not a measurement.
{"formula": "Ag2Te2O7", "space_group": "Imma", "property": "Seebeck coefficient against doping and temperature", "of": {"carriers": "holes"}, "method": {"name": "Boltzmann equation at a constant relaxation time, on HSE06's bands with spin–orbit coupling", "program": "The DFT code and BoltzTraP2 26.3.1", "known_error": "In our tests on five undoped semimetals at 300 K, it had the wrong sign in two, and missed the measured coefficients by 8 to 79 μV/K, while it gave another, Fe₂VAl, a false gap of about 1 eV. In later tests with the DFT code on ScAs and WSi₂, whose bands overlap by over 1 eV, it had the right signs, and missed their small coefficients by up to 7 μV/K. In our tests on 16 doped crystals with gaps under 1 eV in r²SCAN, it missed 66 measured coefficients by 20 μV/K in the median, and nine in ten by under 70. Our tests had bands that were fitted to HSE06's levels at fewer k-points."}, "notes": ["Each mass is that of one parabolic band with as many holes and the same conductivity or Seebeck coefficient. Those are of the holes alone, and count the undoped crystal's own among them.", "The values without an axis are for grains of all orientations side by side.", "While one sign of carrier conducts, the coefficient depends on how the relaxation time changes with energy, and not on its length. The second set of values has scattering in proportion to the density of states, which in doped crystals missed measurements by more, nearly always falling short, and sometimes had the wrong sign.", "Doping only moves the Fermi level in the static crystal's bands, which is crude at 10²¹ per cm³. Phonon drag and polarons are left out, and whether the crystal can be so doped or so heated isn't calculated.", "The remaining notes are on the crystal's structure and ground state.", "r²SCAN puts Cu's and Ag's filled d levels too high, so such a compound's gap is typically 0.8 to 1.5 eV too narrow, and can close."], "caution": "Some of these results are doubtful; see the notes after them.", "values": {"net_doping_per_cm3": [1e+18, 1e+19, 1e+20, 1e+21], "seebeck_coefficient_microvolt_per_K": {"300 K": [741, 542, 344, 150], "600 K": [-211, 562, 405, 208], "900 K": [-348, -274, 362, 242]}, "seebeck_coefficient_with_scattering_by_density_of_states_microvolt_per_K": {"300 K": [704, 506, 309, 118], "600 K": [-612, -297, 365, 196], "900 K": [-361, -416, -391, 203]}, "seebeck_coefficient_by_axis_microvolt_per_K": {"a": {"300 K": [753, 555, 357, 163], "600 K": [-349, 552, 422, 226], "900 K": [-362, -323, 349, 267]}, "b": {"300 K": [746, 548, 350, 154], "600 K": [-144, 567, 402, 203], "900 K": [-336, -244, 365, 230]}, "c": {"300 K": [724, 526, 328, 132], "600 K": [-152, 562, 397, 203], "900 K": [-350, -260, 369, 241]}}, "conductivity_over_relaxation_time_1e18_per_ohm_m_s": {"300 K": [0.005, 0.05, 0.49, 4.4], "600 K": [0.012, 0.034, 0.33, 3.0], "900 K": [0.32, 0.19, 0.27, 2.4]}, "conductivity_over_relaxation_time_by_axis_1e18_per_ohm_m_s": {"a": {"300 K": [0.0029, 0.029, 0.29, 2.7], "600 K": [0.012, 0.022, 0.21, 2.0], "900 K": [0.34, 0.19, 0.2, 1.7]}, "b": {"300 K": [0.0076, 0.076, 0.75, 6.9], "600 K": [0.016, 0.052, 0.51, 4.7], "900 K": [0.4, 0.24, 0.4, 3.5]}, "c": {"300 K": [0.0045, 0.045, 0.45, 3.7], "600 K": [0.0087, 0.028, 0.27, 2.4], "900 K": [0.23, 0.13, 0.22, 1.9]}}, "undoped_seebeck_coefficient_microvolt_per_K": {"600 K": -494, "900 K": -349}, "undoped_seebeck_coefficient_with_scattering_by_density_of_states_microvolt_per_K": {"600 K": -533, "900 K": -354}, "undoped_seebeck_coefficient_by_axis_microvolt_per_K": {"a": {"600 K": -521, "900 K": -360}, "b": {"600 K": -475, "900 K": -338}, "c": {"600 K": -487, "900 K": -352}}, "undoped_conductivity_over_relaxation_time_1e18_per_ohm_m_s": {"600 K": 0.025, "900 K": 0.35}, "undoped_conductivity_over_relaxation_time_by_axis_1e18_per_ohm_m_s": {"a": {"600 K": 0.026, "900 K": 0.37}, "b": {"600 K": 0.032, "900 K": 0.43}, "c": {"600 K": 0.017, "900 K": 0.24}}, "undoped_carriers_of_each_sign_per_cm3": {"600 K": 4.1e+17, "900 K": 5.8e+18}, "fermi_level_below_the_valence_band_top_eV": {"300 K": [-0.17, -0.11, -0.05, 0.02], "600 K": [-0.38, -0.27, -0.15, -0.02], "900 K": [-0.48, -0.43, -0.27, -0.08]}, "conductivity_mass_in_electron_masses": {"300 K": [5.6, 5.6, 5.7, 6.4], "600 K": [8.5, 8.5, 8.6, 9.3], "900 K": [11, 11, 11, 12]}, "seebeck_mass_in_electron_masses": {"300 K": [6.8, 6.8, 6.7, 6.1], "600 K": [5.5, 5.5, 5.4, 5.2], "900 K": [4.8, 4.8, 4.7, 4.6]}, "highest_power_factor_over_relaxation_time_1e10_W_per_m_K2_s": {"300 K": 10, "600 K": 13, "900 K": 14}, "doping_at_that_power_factor_per_cm3": {"300 K": 7e+20, "600 K": 1e+21, "900 K": 1e+21}, "seebeck_coefficient_at_that_power_factor_microvolt_per_K": {"300 K": 185, "600 K": 208, "900 K": 242}, "gap_of_these_bands_eV": 0.65}, "structure": {"cell": {"a": 7.299, "b": 10.229, "c": 7.578}, "sites": [["Ag", "4a", 0, 0, 0], ["Ag", "4c", 0.25, 0.25, 0.25], ["Te", "4b", 0, 0, 0.5], ["Te", "4d", 0.25, 0.25, 0.75], ["O", "4e", 0, 0.25, 0.8394], ["O", "8h", 0, 0.0837, 0.2826], ["O", "16j", 0.2023, 0.1205, 0.5731]], "relaxed_in": "r²SCAN", "starting_structure": "a calculated one from the Materials Project"}, "ground_state": {"method": "r²SCAN", "program": "dft", "energy_above_hull_meV_per_atom": 0, "magnetic_order": "none"}, "notes_on_the_results": {"notes": ["The holes are so heavy that they may hop rather than move in bands, which the calculation assumes.", "HSE06's levels were calculated at every k-point. A rough fit to them, from r²SCAN's bands, served only to choose the first of those k-points.", "The bands have a gap of 0.65 eV, against an overlap of 0.03 eV in r²SCAN with spin–orbit coupling. HSE06 was made self-consistent on a thin k-mesh, which can widen a narrow gap by about 0.05 eV.", "Within 0.3 eV of their top, the valence bands have maxima at Γ (one valley), at Γ (one valley, 0.08 eV lower) and at a point near k = (0.18, 0.02, 0.23) (2 valleys, 0.23 eV lower). Here k is in the reciprocal axes of the conventional cell. Valleys with a barrier of under 15 meV between them count as one. Where two bands cross, the interpolation can make the crossing look like a valley.", "The sums count the calculated bands' states within 1.2 eV of the band edges, with BoltzTraP2's limit on the Fermi function's argument (fd._FD_XMAX) set to 60. For the second set, our script finds the mean squared velocity at each energy in bins of 0.005 meV, on up to eight randomly shifted k-meshes.", "BoltzTraP2 interpolated the bands from 98 k-points that symmetry leaves distinct, and misses further points near the edges by about 2 meV. As a check, the sums were repeated with those further points in the interpolation, with other random shifts. That changes the given tables of Seebeck coefficients and conductivities by 5% or less, with a coefficient's size taken as at least 86 μV/K and at most 500.", "If the real crystal has a gap, even HSE06 may leave it too narrow or closed, since the structure was relaxed without one, which can move the bonds that set it.", "The undoped crystal's own electrons and holes change the coefficient by 10 μV/K or more up to 10¹⁹ per cm³ at 600 K and up to 10²⁰ at 900 K, and the second set's often at heavier doping and lower temperature too. Those values, of which some even have their sign reversed, hang on the gap, and on giving electrons and holes the same relaxation time.", "The undoped values hang on the gap, and the coefficient above all on the assumption that electrons and holes have the same relaxation time. At 300 K so few carriers cross the gap that they aren't given.", "The highest power factor is sought among the dopings of 10¹⁷ to 10²¹ per cm³ that give the coefficient the carriers' own sign, and leave the Fermi level within 0.5 eV of the gap. At 600 and 900 K it is still rising at one of those limits."]}, "run_times": {"this_property": ["r²SCAN+SOC single point with band energies, 7 runs (22 atoms, 192 k-points): from 31 s (bands at 6 k-points) to 62 s (bands at 72 k-points) on 16 vCPUs (AMD EPYC), summing to 5.3 min.", "Gaussian-process model of a hybrid's correction to the bands, 4 runs: 1 to 2 s each on 4 vCPUs (Intel Xeon), summing to 6 s.", "HSE06+SOC single point with band energies, 7 runs (22 atoms, 16 k-points, bands at 6 k-points, light settings): 62 to 84 s each on 32 vCPUs (AMD EPYC), summing to 8.7 min.", "HSE06+SOC single point with band energies, 4 runs (22 atoms, 16 k-points, light settings): from 3.3 min (bands at 32 k-points) to 12 min (bands at 33 k-points) on 32 vCPUs (Intel Xeon), summing to 22 min.", "BoltzTraP2, band interpolation and Boltzmann transport, 2 runs (22 atoms, 9 bands): 13 s (98 irreducible k-points) and 14 s (130 irreducible k-points) on 4 vCPUs (Intel Xeon).", "BoltzTraP2, band interpolation and search for valleys (22 atoms, 9 bands, 98 irreducible k-points): 3 s on 4 vCPUs (Intel Xeon).", "Together these used 18 vCPU-hours."]}}